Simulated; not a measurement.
{"formula": "K4Nb2S11", "space_group": "Pca2_1", "property": "relaxed structure and ground state", "method": {"name": "PBE", "program": "dft", "in_general": "The crystal is relaxed with density functional theory in a plane-wave PAW code, using PBE, a GGA functional, with spin. DFT starts from a learned potential's guess (PET-MAD or PET-OMat) where that lies near the starting structure, and from the starting structure too where the guess goes far. A few collinear magnetic orders are tried wherever a moment survives, and the relaxation keeps the starting symmetry unless such an order lowers it. All this is at 0 K, for perfectly ordered crystals, without zero-point energy, spin–orbit coupling, a Hubbard U or long-range dispersion forces."}, "structure": {"cell": {"a": 13.54, "b": 7.573, "c": 18.413}, "sites": [["K", "4a", 0.0374, 0.2199, 0], ["K", "4a", 0.0927, 0.1858, 0.2945], ["K", "4a", 0.2165, 0.7907, 0.1471], ["K", "4a", 0.2248, 0.6701, 0.8938], ["Nb", "4a", 0.0541, 0.2595, 0.7398], ["Nb", "4a", 0.1176, 0.1965, 0.5569], ["S", "4a", 0.0173, 0.4641, 0.638], ["S", "4a", 0.0136, 0.0293, 0.6467], ["S", "4a", 0.044, 0.7551, 1.0006], ["S", "4a", 0.0687, 0.3919, 0.4515], ["S", "4a", 0.0898, 0.7456, 0.3009], ["S", "4a", 0.0932, 0.5759, 0.7255], ["S", "4a", 0.1513, 0.0176, 0.7937], ["S", "4a", 0.1705, 0.2581, 0.8473], ["S", "4a", 0.1823, 0.9653, 0.4966], ["S", "4a", 0.2402, 0.395, 0.0752], ["S", "4a", 0.2343, 0.2213, 0.6615]], "relaxed_in": "PBE", "starting_structure": "a measured one from the Crystallography Open Database", "before_relaxation": {"space_group": "Pca2_1", "cell": {"a": 13.107, "b": 7.471, "c": 17.966}, "sites": [["K", "4a", 0.0452, 0.2098, 0], ["K", "4a", 0.0868, 0.179, 0.2975], ["K", "4a", 0.2196, 0.805, 0.1467], ["K", "4a", 0.2297, 0.6535, 0.8939], ["Nb", "4a", 0.0589, 0.259, 0.7413], ["Nb", "4a", 0.1165, 0.2082, 0.5527], ["S", "4a", 0.0139, 0.4718, 0.6401], ["S", "4a", 0.019, 0.0261, 0.6455], ["S", "4a", 0.0513, 0.7569, 0.9962], ["S", "4a", 0.0571, 0.4064, 0.4484], ["S", "4a", 0.084, 0.744, 0.3036], ["S", "4a", 0.0963, 0.5806, 0.7279], ["S", "4a", 0.1587, 0.0143, 0.7973], ["S", "4a", 0.179, 0.2597, 0.8488], ["S", "4a", 0.1853, 0.9848, 0.4884], ["S", "4a", 0.2408, 0.4174, 0.0695], ["S", "4a", 0.2427, 0.2385, 0.656]]}}, "values": {"volume_Å3_per_atom": 27.76, "density_g_per_cm3": 2.44, "formation_energy_eV_per_atom": -0.928, "band_gap_eV": 1.43, "least_direct_gap_eV": 1.43, "magnetic_order": "none"}, "measured": ["Measured at 293 K: a = 13.107 Å, b = 7.471 Å and c = 17.966 Å (European Journal of Solid State and Inorganic Chemistry 33, 527, 1996; COD 4030817). The relaxed volume is 7.3% larger. In the measured cell, the relaxed fractional coordinates put every atom within 0.20 Å of its measured place."], "notes_on_the_results": {"notes": ["Relaxed K₄Nb₂S₁₁: space group Pca2_1, 68 atoms in the primitive cell, 27.76 Å³ per atom, 2.44 g/cm³", "Neighbours: K1 has 7 S at 3.29 to 3.57 Å [2 more S at 4.05 to 4.06 Å]. K2 and K4 have 8 S at 3.09 to 3.94 Å [more S from 4.14 Å]. K3 has 9 S at 3.29 to 3.71 Å [1 more S at 4.08 Å]. Nb1 and Nb2 have 7 S (6 at 2.25 to 2.53 and 1 at 2.85 to 2.86 Å) [distorted NbS₇ pentagonal bipyramid]. S1 and S11 have 1 S at 2.09 Å, 2 Nb (1 at 2.48 to 2.50 and 1 at 2.85 to 2.86 Å) and 2 K at 3.34 to 3.71 Å. S2 has 2 Nb at 2.51 Å (89° apart) and 3 K (1 at 3.37, 1 at 3.40 and 1 at 3.48 Å). S3, S4, S6 and S8 have 1 S at 2.09 Å, 1 Nb at 2.45 to 2.53 Å (S–S–Nb 63 to 67°) and 3 K at 3.21 to 3.66 Å. S5 and S9 have 1 Nb at 2.25 Å and 3 K at 3.09 to 3.36 Å. S7 has 1 S at 2.09 Å, 1 Nb at 2.46 Å (S–S–Nb 67°) and 4 K at 3.36 to 3.69 Å. S10 has 1 S at 2.09 Å, 1 Nb at 2.47 Å (S–S–Nb 66°) and 3 K (1 at 3.29, 1 at 3.35 and 1 at 3.94 Å). The shortest Nb–Nb distance is 3.51 Å and K–Nb 3.93 Å.", "Formation energy: −0.928 eV per atom, from bcc K (space group Im-3m), bcc Nb (space group Im-3m) and orthorhombic S₈ (space group Fddd).", "Magnetism: no moments survive from a start with parallel spins.", "Band gap (PBE): 1.43 eV, direct, at the zone-boundary point k = (0, 0.5, 0). The conduction bands are as low at a point near k = (0.33, 0.5, 0), to within 0.01 eV. Here k is in the reciprocal axes of the conventional cell."]}, "run_times": {"this_calculation": ["The learned potential PET-MAD, first guess at the structure, which DFT may not use (68 atoms): 13 s on 4 vCPUs (Intel Xeon).", "PBE single point, 2 runs (68 atoms): 90 s (30 k-points) and 92 s (6 k-points, spin-polarised) on 16 vCPUs (AMD EPYC).", "PBE relaxation (68 atoms, 6 k-points, 8 steps): 53 s on 16 vCPUs (AMD EPYC).", "PBE single point with band energies, 2 runs (68 atoms, 6 k-points): 59 s (bands at 32 k-points) and 2.5 min (bands at 44 k-points) on 16 vCPUs.", "Together these used 2.0 vCPU-hours."]}}